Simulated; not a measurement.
{"formula": "ZnInGaO4", "space_group": "R3m", "property": "point defect", "of": {"defect": "Al on In's site"}, "method": {"name": "r²SCAN supercell at one k-point, searched from several starting structures in PBEsol, corrected for its size, and set against HSE06's band edges", "program": "VASP 6.6.1, with our DFT code for the band edges and the permittivity, and pydefect 0.10.1 for the correction", "known_error": "This sort of defect wasn't checked systematically, but donors' levels deeper than 0.1 eV were 0.4 eV from measured ones on average, and anion vacancies' 0.6 eV; formation energies were 0.5 eV off for Schottky and Frenkel pairs, nearly all in halides, and a like calculation of neutral oxygen vacancies was 0.8 eV off."}, "notes": ["Charges from +2 to −2 were calculated, in a supercell of 63 atoms whose images lie 9.9 Å apart. There, at one mean-value k-point, away from Γ, VASP relaxed 23 defect structures with PBEsol, and then, with r²SCAN, the best at each charge that the defect held. A relaxation stops, often at its first step in the second functional, once it is predicted to gain under 4 meV more in the first or 8 meV in the second, and that gain is counted. One that runs out of steps may have up to 50 meV left. The size correction (after Kumagai and Oba) uses a static permittivity of 9.4 to 13.0 by axis.", "An electron that might trap itself beside it wasn't sought. Only the nearest neighbours are listed, so longer bonds may be left out.", "The remaining notes are on the crystal's structure and ground state.", "The gap of an oxide of Zn, Cd, In or tetravalent Sn in r²SCAN is often half the real one."], "caution": "Some of these results are doubtful; see the notes after them.", "values": {"stable_charges": null, "transition_levels": null, "formation_energy_with_fermi_level_at_valence_band_top_eV": null, "formation_energy_with_fermi_level_in_mid_gap_eV": null}, "structure": {"cell": {"a": 3.311, "c": 25.764}, "sites": [["Zn", "3a", 0, 0, 0], ["In", "3a", 0, 0, 0.2157], ["Ga", "3a", 0, 0, 0.4316], ["O", "3a", 0, 0, 0.0977], ["O", "3a", 0, 0, 0.3553], ["O", "3a", 0, 0, 0.5074], ["O", "3a", 0, 0, 0.9235]], "relaxed_in": "r²SCAN", "starting_structure": "a calculated one from the Materials Project"}, "ground_state": {"method": "r²SCAN", "program": "our DFT code", "energy_above_hull_meV_per_atom": 22, "magnetic_order": "none"}, "notes_on_the_results": {"notes": ["The band edges are HSE06's, by our DFT code, 3.0 eV apart. Aligned by the mean electrostatic potential, HSE06's valence-band top lies 0.96 eV below r²SCAN's, and its conduction-band bottom 0.29 eV above r²SCAN's, whose gap is 1.76 eV with the supercell's settings. Unless it is said below, a deep level stays put while those edges move, so its depth changes by that edge's shift.", "The defect's levels aren't settled, since the search for a trapped hole found only one that has at most a quarter of its orbital on any one atom, and whose depth this method can't give.", "What follows is what came out all the same, and none of it is settled. The states that are counted give no level in the gap.", "At a charge of 0, it has 6 O at 1.97 to 2.01 Å, where In had 6 O at 2.19 Å.", "At a charge of +2 it can rearrange, but the best such structure that was found misses being stable by 0.02 eV where it comes nearest: it has 6 O at 1.83 to 2.01 Å, where In had 6 O at 2.19 Å, and lies 0.3 Å off the site, and 2 O atoms have moved 0.6 to 0.8 Å towards the defect's site.", "Formation energy, not settled: 0.94 eV with the Fermi level in mid-gap (0.94 eV at the valence-band top and 0.94 eV at the conduction-band bottom), under the conditions of growth that favour the defect most, with chemical potentials, counted from the elements at 0 K, of −3.88 eV for Al and 0.00 eV for In, in equilibrium with solid In₂O₃ from the Materials Project, solid ZnO from the Materials Project and solid ZnAl₂O₄ from the Materials Project. These energies put the crystal 22 meV per atom above its competing phases of other formulas, which is within the functional's error, so it is taken as level with them, which narrows the chemical potentials' range or fixes them.", "These further numbers aren't settled. At a charge of +1 the search for a trapped hole found one that is bound by 0.09 eV, but only 23% of it lies on its leading atom. The distortion that traps the hole costs 0.53 eV, so that its light would peak at 2.39 eV.", "No functional gave this defect settled charges or levels, so there are none to compare.", "Across a series of dopants on In's site in this crystal, r²SCAN, HSE06 and DD-RSH-CAM only partly agree on the trend of the levels that all three give as values. Among 10 dopants, 23 pairs of those levels have the same charges and lie at least 5% of the gap apart in some functional, and all three put 18 of these pairs in the same order. That leaves out any level that one of them doesn't settle, on which they may agree less. On whether a dopant can turn positive, negative, both or neither anywhere in the gap, they agree for 10 of the 11 whose stable charges all three give."]}, "run_times": {"this_property": ["Our DFT code, r²SCAN single point (7 atoms, 121 k-points): 4 s on 4 vCPUs (AMD EPYC).", "Our DFT code, HSE06 single point with band energies (7 atoms, 121 k-points, bands at 3 k-points): 31 s on 16 vCPUs (AMD EPYC).", "Our DFT code, r²SCAN single point with band energies (7 atoms, 432 k-points, bands at 4 k-points): 5 s on 4 vCPUs (AMD EPYC).", "Our DFT code, r²SCAN DFPT Γ-point phonons, permittivity and Born charges with their ground state (7 atoms, 256 k-points, further k-points of its own for the field's response): 15 s on 16 vCPUs (AMD EPYC).", "pydefect, finite-size charge corrections, 25 runs: 2 to 4 s each on 4 vCPUs, summing to 59 s.", "Its runs, timed or not, include those on the perfect crystal, and any on an element, but not those behind its hull of competing phases."]}}